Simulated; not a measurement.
{"formula": "In2CrTe4", "space_group": "P-3m1", "property": "electric field gradients and quadrupole couplings", "method": {"name": "r²SCAN+rVV10", "program": "dft", "known_error": "In our tests on 74 crystals, none a known magnet or with a U, 83 quadrupole couplings lay typically 10% from the measured ones, but small ones can be far off, and in four salts with nearly degenerate d orbitals Fe's Mössbauer splittings were mostly 1.6 to 3 times too large."}, "notes": ["The gradients are for atoms at rest. Vzz is the tensor's principal value of largest size. A coupling is the size of eQVzz/h, for the isotope's tabulated quadrupole moment Q (Stone, IAEA, INDC(NDS)-0833, 2021). A site's number counts its element's sites in the structure's order.", "Spin–orbit coupling is left out, which can move the gradients at and beside In and Te. In our tests it moved some heavy elements' by next to nothing, and Bi's in Bi₂Se₃ by over half.", "The gradients are those of the magnetic state, whose order, uneven filling of the orbitals or slight distortion can give a site a gradient or an asymmetry that the structure's symmetry forbids. Where it makes a site's atoms differ, the largest is given. An NQR line leaves out the hyperfine field of that order, which would split it.", "The remaining notes are on the crystal's structure and ground state.", "r²SCAN+rVV10 can give a metal moments that are too large, or that the real one lacks, and can choose the wrong order."], "caution": "Some of these results are doubtful; see the notes after them.", "structure": {"cell": {"a": 4.301, "c": 14.388}, "sites": [["In", "2d", "1/3", "2/3", 0.2885], ["Cr", "1a", 0, 0, 0], ["Te", "2d", "1/3", "2/3", 0.096], ["Te", "2d", "1/3", "2/3", 0.6159]], "relaxed_in": "r²SCAN+rVV10", "starting_structure": "a calculated one, made by putting other elements into a structure from the Materials Project or the Crystallography Open Database and relaxing it with the learned potential PET-OMat"}, "values": {"sites": {"In": {"Vzz_1e21_V_per_m2": -6.89, "asymmetry": 0.0, "Vzz_axis": "along c (towards a neighbouring Te)", "isotope": "115In", "quadrupole_coupling_size_MHz": 129, "highest_NQR_line_MHz": 21.4}, "Cr": {"Vzz_1e21_V_per_m2": 0.28, "asymmetry": 0.0, "isotope": "53Cr", "quadrupole_coupling_size_MHz": 1.02, "highest_NQR_line_MHz": 0.511}, "Te1": {"Vzz_1e21_V_per_m2": 34.5, "asymmetry": 0.0}, "Te2": {"Vzz_1e21_V_per_m2": -9.57, "asymmetry": 0.0}}}, "ground_state": {"method": "r²SCAN+rVV10", "program": "dft", "energy_above_hull_meV_per_atom": 38, "magnetic_order": "ferromagnetic", "kind_of_order_is_decided_in_this_method": false}, "notes_on_the_results": {"notes": ["By Löwdin's projections, In's p orbital along the axis of Vzz holds 0.62 electrons, and the two across it 0.55 each on average. These counts move charge from anions to cations, so they compare only between sites with like neighbours, and to about 0.03 electron. In our tests an imbalance of under 0.2 electron followed the gradient poorly.", "At Cr, Te1 and Te2, a coarser mesh of k-points may change the gradient by up to a quarter, or by 0.04 × 10²¹ V/m² where it is small.", "The remaining notes are on the crystal's structure and ground state.", "The magnetic order is undecided, since the lowest states are too close to rank with confidence."]}, "run_times": {"this_property": ["r²SCAN+rVV10 single point with electric field gradients, 2 runs (7 atoms, spin-polarised): 29 s (972 k-points) and 48 s (2,166 k-points) on 16 vCPUs (AMD EPYC).", "r²SCAN+rVV10 single point (7 atoms, 576 k-points, spin-polarised): 27 s on 16 vCPUs (AMD EPYC).", "Together these used 28 vCPU-minutes."]}}